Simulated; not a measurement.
{"property": "how strain changes a point defect's energies", "host": "fcc Rh", "formula": "Rh", "defect": "Co on a site of Rh", "symbol": "Co_Rh", "method": "Plane-wave PAW DFT, in a supercell of 108 sites with 6×6×6 k-points, Methfessel–Paxton smearing of 0.2 eV and the defect's own symmetry, at 0 K and without vibrations, dispersion or spin–orbit coupling. It started on that site and was rattled and relaxed, and no other site was searched. PBEsol relaxed the atoms to 0.005 eV/Å without strain, and to 0.01 at each strain of the series. r²SCAN and RPBE each moved the atoms again, without strain. Each method has its own lattice and elastic constants, and its cutoff's middle is 390 eV in PBEsol, 570 eV in r²SCAN and 390 eV in RPBE. Each relaxed cell was searched for lower electronic states of that symmetry. A strained one starts from the unstrained structure and magnetic order, so another form may come lower under strain. Dipoles come from the stress less the perfect supercell's, averaged over the defect's own symmetry.", "known_error": "On about 4×4×4 k-points the main method (PBEsol, or RPBE in Fe, Co and Ni) missed 63 measured volumes of solutes and vacancies in elemental metals by just over 25% of their mean size on average, with every clear sign right, which narrowly fails a mark that was set beforehand. It was worst in iron and for both vacancies that were checked, whose contractions came out about twice the measured ones. No compound was checked. The series' departures from straight lines depend on the k-mesh, and are unsure.", "definitions": "Strain and stress are positive in tension. The conventional cell's a lies along x and its b in the plane of x and y, and tensors are listed as xx, yy, zz, yz, xz and xy. The elastic dipole is minus the formation energy's slope in the strain, with the atoms' chemical potentials fixed. The relaxation volume is that energy's slope in the pressure, where 1 Å³ is 6.24 meV/GPa. It's the crystal's change of volume at a fixed number of sites. An atom's listed neighbours are only its nearest, and may leave out bonds that are over about a tenth longer. Under biaxial strain the crystal is a film on the named plane with a free face, and under uniaxial stress a bar along the named direction with free sides, both by linear elasticity.", "notes": [], "host_crystal": {"space_group": "Fm-3m", "a_b_c_Å": {"PBEsol": [3.78, 3.78, 3.78], "r²SCAN": [3.8, 3.8, 3.8], "RPBE": [3.853, 3.853, 3.853]}, "volume_per_atom_Å3": {"PBEsol": 13.5, "r²SCAN": 13.72, "RPBE": 14.3}, "bulk_modulus_GPa": {"PBEsol": 296, "r²SCAN": 282, "RPBE": 239}, "elastic_constants_in_PBEsol_GPa": {"C11": 473, "C12": 208, "C44": 214}}, "structure_in_PBEsol": {"point_group_within_0.04_Å": "m-3m", "in_words": "One Co has 12 Rh at 2.65 Å, and lies on a site of Rh, which in the perfect crystal has 12 neighbours at a mean 2.67 Å. The largest moments, in μB, are 1.60 on Co.", "nearest_atoms_Å": ["Co 0.00 0.00 0.00", "Rh 1.87 1.87 0.00", "Rh 1.87 0.00 1.87", "Rh 1.87 0.00 -1.87", "Rh -1.87 1.87 0.00", "Rh -1.87 -1.87 0.00", "Rh 0.00 -1.87 -1.87", "Rh -1.87 0.00 1.87", "Rh 0.00 1.87 1.87", "Rh 0.00 -1.87 1.87", "Rh 1.87 -1.87 0.00", "Rh -1.87 0.00 -1.87", "Rh 0.00 1.87 -1.87"]}, "change_in_the_cell's_moment_μB": {"PBEsol": 2.1, "r²SCAN": 3.5, "RPBE": 2.8}, "guest's_moment_μB": {"PBEsol": 1.6, "r²SCAN": 2.2, "RPBE": 1.9}, "Bader_charges_and_volumes_in_PBEsol": "Co +0.34 e and 10.4 Å³", "elastic_dipole_eV": {"PBEsol": [-4.5, -4.5, -4.5, 0.0, 0.0, 0.0], "r²SCAN": [-3.2, -3.2, -3.2, 0.0, 0.0, 0.0], "RPBE": [-3.2, -3.2, -3.2, 0.0, 0.0, 0.0]}, "relaxation_volume_Å3": {"PBEsol": -2.4, "r²SCAN": -1.8, "RPBE": -2.2}, "slopes_of_the_formation_energy": {"meV_per_%_of_biaxial_strain": {"(1 1 1)": {"PBEsol": 66, "r²SCAN": 47, "RPBE": 48}}, "meV_per_%_of_strain_under_uniaxial_stress": {"[1 0 0]": {"PBEsol": 18, "r²SCAN": 12, "RPBE": 13}}}, "agreement_of_the_methods": "Each of the defect's volumes and slopes has 3 methods. Of the 3 that aren't close to zero, they agree on every sign, and their range is a median 30% of the largest size.", "series_in_PBEsol": {"hydrostatic_pressure": {"volume_change_%": [-1.5, 0.0, 1.5], "pressure_GPa": [4.63, 0.0, -4.26], "defect": {"change_in_formation_energy_meV": [-71, 0, 64], "mean_distance_from_Co_to_its_12_nearest_Rh_Å": [2.636, 2.65, 2.663]}}, "biaxial_strain_on_(1 1 1)": {"strain_%": [-2.0, -1.0, 0.0, 1.0, 2.0], "stress_GPa": [-14.8, -6.96, 0.0, 6.14, 11.53], "volume_change_per_unit_strain": 1.47, "defect": {"change_in_formation_energy_meV": [-164, -74, 0, 59, 106], "mean_distance_from_Co_to_its_12_nearest_Rh_Å": [2.622, 2.636, 2.65, 2.663, 2.677]}}, "uniaxial_stress_along_[1 0 0]": {"strain_%": [-1.0, 0.0, 1.0], "stress_GPa": [-3.49, 0.0, 3.43], "volume_change_per_unit_strain": 0.39, "defect": {"change_in_formation_energy_meV": [-20, 0, 15], "mean_distance_from_Co_to_its_12_nearest_Rh_Å": [2.646, 2.65, 2.653]}}}, "run_times": ["PBEsol relaxation, in the DFT code (108 atoms): 45 s on 32 vCPUs (AMD EPYC).", "PBEsol relaxation and search for lower states of the perfect supercell, in the DFT code (108 atoms): 90 s on 32 vCPUs (AMD EPYC).", "PBEsol relaxation and search for lower states, in the DFT code (108 atoms): 133 s on 32 vCPUs (AMD EPYC).", "PBEsol relaxations and searches for lower states under strain of the perfect supercell, in the DFT code, 3 runs (108 atoms): 235 to 547 s each on 32 vCPUs (AMD EPYC).", "PBEsol relaxations and searches for lower states under strain, in the DFT code, 3 runs (108 atoms): 240 to 852 s each on 32 vCPUs (AMD EPYC).", "r²SCAN relaxation and search for lower states of the perfect supercell, in the DFT code (108 atoms): 210 s on 32 vCPUs (AMD EPYC).", "r²SCAN relaxation and search for lower states, in the DFT code (108 atoms): 368 s on 32 vCPUs (AMD EPYC).", "RPBE relaxation and search for lower states of the perfect supercell, in the DFT code (108 atoms): 82 s on 32 vCPUs (AMD EPYC).", "RPBE relaxation and search for lower states, in the DFT code (108 atoms): 161 s on 32 vCPUs (AMD EPYC)."]}